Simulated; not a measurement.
{"formula": "MoAs", "space_group": "P-6m2", "property": "relaxed structure and formation energy", "method": {"name": "r²SCAN", "program": "dft", "known_error": "On compounds other than oxides and halides in our tests, it missed measured formation enthalpies by 0.06 eV per atom and volumes by 1.6% on average. Its competing phases and elements may have used any of our builds. Put on one zero, their energies agreed within 0.13 meV per atom in nine of ten, but about one magnetic run in fifty ended in another state."}, "notes": ["A learned potential took the relaxation's first steps, and DFT finished it. No distortion of lower symmetry was looked for, except any that an order of spins or orbitals brings, so the crystal may be unstable against one.", "The hull is built from a list of measured and predicted phases of these elements, in the same method. Most of those were relaxed by a learned potential and then loosely by DFT, which in a few left the potential's cell as it was.", "In our tests the cohesive energies of 22 transition metals missed by 0.4 eV per atom on average, and a compound carries its elements' errors in proportion.", "The states at the Fermi level are averaged over about 0.1 eV.", "The formation energy is relative to bcc Mo and black As (not its usual form)."], "values": {"formation_energy_eV_per_atom": -0.272, "energy_above_hull_meV_per_atom": 38, "cohesive_energy_eV_per_atom": 4.52, "band_gap_eV": 0.0, "states_at_fermi_level_per_eV_per_atom": 0.42, "unenhanced_sommerfeld_coefficient_mJ_per_K2_per_mol_of_atoms": 0.98, "density_g_per_cm3": 8.79, "volume_Å3_per_atom": 16.14, "magnetic_order": "none", "dimensions_of_bonding": 3, "is_polar": false, "nearest_neighbours_Å": {"Mo–As": 2.55}, "neighbours": {"Mo": "6 As at 2.55 Å and 8 Mo (2 at 3.33 and 6 at 3.35 Å) [MoAs₆ trigonal prism]", "As": "6 Mo at 2.55 Å"}, "lowest_mixture_of_other_formulas": [{"formula": "Mo5As4", "space_group": "I4/m", "share_of_atoms": 0.643, "formation_energy_eV_per_atom": -0.315, "structure_is_from": "the Materials Project"}, {"formula": "Mo2As3", "space_group": "C2/m", "share_of_atoms": 0.357, "formation_energy_eV_per_atom": -0.299, "structure_is_from": "the Materials Project"}], "energy_above_that_mixture_meV_per_atom": 38}, "structure": {"cell": {"a": 3.348, "c": 3.326}, "sites": [["Mo", "1a", 0, 0, 0], ["As", "1d", "1/3", "2/3", 0.5]], "relaxed_in": "r²SCAN", "before_relaxation": {"source": "a calculated one from the Alexandria database", "space_group": "P-6m2", "cell": {"a": 3.353, "c": 3.362}, "sites": [["Mo", "1a", 0, 0, 0], ["As", "1d", "1/3", "2/3", 0.5]]}}, "notes_on_the_results": {"notes": ["Through its 6 As, Mo shares faces with 2 Mo, edges with 6 Mo, and corners with 12 Mo (Mo–As–Mo 135°).", "Another structure of this formula, one from the Materials Project in space group Pnma, lies 6 meV per atom above the crystal.", "The relaxed crystal is itself among the listed phases, one built by analogy with a form of MoP.", "No lower state came from starting with parallel spins."]}, "run_times": {"relaxation_and_ground_state": ["The learned potential PET-MAD, first guess at the structure, which DFT may not use (2 atoms): 8 s on 4 vCPUs (AMD EPYC).", "r²SCAN single point, 4 runs (2 atoms): from 5 s (7×7×7 k-mesh, spin-polarised) to 9 s (13×13×13 k-mesh, spin-polarised, light settings) on 4 vCPUs (AMD EPYC), summing to 27 s.", "r²SCAN relaxation, 2 runs (2 atoms, 5 steps): 10 s (15×15×15 k-mesh) and 25 s (20×20×20 k-mesh) on 4 vCPUs (AMD EPYC).", "r²SCAN single point with band energies (2 atoms, 12×12×12 k-mesh, bands at 492 k-points): 10 s on 4 vCPUs (AMD EPYC).", "Together these used 5.3 vCPU-minutes."]}}